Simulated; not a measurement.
{"step": "CH3NH* → CH2NH* + H*", "face": "Ru(0001)", "about": "Part of a network of reactions for the thermal atomic layer deposition of Ru on itself. The slab was cut from the crystal at rev-vdW-DF2's lattice (a = 2.711, c = 4.276 Å), and is 6.4 Å thick, with its lowest 50% of atoms held. In rev-vdW-DF2's tests of this slab with Cl, CO and an adatom, a finer k-mesh than the energies' moved an energy of adsorption by up to 0.01 eV (0.5%), a wider cell (where the site was the same) by 0.01 eV (0.6%), and more held layers by 0.07 eV (3.3%), where the percentages are of those energies' mean size.", "method": "Plane-wave PAW DFT in our DFT code. rev-vdW-DF2 made the structures and vibrations, from starts that learned potentials proposed, and r²SCAN+rVV10, optB88-vdW and RPBE are single points on those structures. optB88-vdW is close kin to rev-vdW-DF2, so their agreement shows little, and RPBE has no dispersion, so it binds large fragments too weakly. A star marks what is adsorbed. Each fragment is alone in its cell on a clean face, where a film that grows is crowded and rough. Energies are electronic, with no zero-point energy unless they say so. The slab is Ru64, with its lowest 32 atoms held, in a cell of 1.02 nm² by 22.5 Å, with a dipole correction. Its k-mesh is 2×2 shifted for structures and 3×3 shifted for energies, which are extrapolated from a Gaussian smearing of 0.2 eV. Each energy had a search for lower electronic states. rev-vdW-DF2's also tested for a magnet, and the other methods have spin only where it found one. Wavenumbers are with the slab held still, so by the reduced mass the stretch of a bond to one of its atoms is too low, by up to about half where that atom is much the lighter. Reactants and products are each at their lowest found, and apart, from runs that aren't among those timed here. Atoms count as bonded within 1.22 times the sum of their covalent radii plus 0.1 Å, and hollows of different stacking aren't told apart.", "search": "The learned potential PET-MAD began 18 scans and 40 guesses with the bonds half made, and refined the lowest, which it also tried at 24 other places. DFT tried 2 of the lowest paths, and a lower one may exist. Moves between sites and conformers are taken to be faster than the step. One calculator jumped between all these structures, which is the likely cause of any warning on its trajectory's energy.", "known_errors": ["Against 15 barriers of small molecules on Ru, Rh, Ir and NiAl, derived from measurements (three are those of functionals that match molecular beams, one of them RPBE), the mean absolute error was 0.41 eV (46% of the mean size) in rev-vdW-DF2, 0.50 (55%) in r²SCAN+rVV10, 0.35 (39%) in optB88-vdW and 0.16 (18%) in RPBE. On average rev-vdW-DF2 put the 7 from the gas 0.56 eV (77%) too low, the 5 splittings on the surface 0.29 eV (31%) too low and the 3 recombinations 0.28 eV (22%) too high. In rev-vdW-DF2, 29 differences between them of over 0.2 eV (0.87 on average) were 58% off, and 86% had the right sign. So rev-vdW-DF2 missed our pass mark (0.2 eV and 25%, with differences under 50% off and 85% right in sign). RPBE met it. Trends between faces are barely tested. No measured case had a halogen, a precursor or a large ligand, or was on Mo or a silicide.", "A random 162 steps were searched again on PET-MAD alone, about three times as hard and from another seed. In rev-vdW-DF2 its top was over 0.1 eV lower (about 14% of a typical barrier) in 24, and that much higher in 11. Only 10 of the lower ones were converged saddles that lead to the products, and those were at most 0.5 eV lower.", "As a test of the program alone, VASP made r²SCAN+rVV10 single points on the same structures for 1099 steps of smaller fragments without spin. Its barriers differed from our DFT code's by a mean 0.004 eV (0.6% of their mean size), and by at most 0.03."], "outcome": "The top is a saddle that was converged on DFT's forces, with a negative curvature along its mode. DFT relaxations from its two sides gave the structures before and after it. Those could stop at 0.05 eV/Å, so either may be a shelf and no true minimum.", "top_above_the_reactants_eV": {"rev-vdW-DF2": 0.5, "r²SCAN+rVV10": 0.51, "optB88-vdW": 0.6, "RPBE": 0.64, "range": "0.14 eV, 25% of their mean size (0.10 eV without RPBE)"}, "reaction_energy_eV": {"rev-vdW-DF2": -0.25, "r²SCAN+rVV10": -0.28, "optB88-vdW": -0.16, "RPBE": -0.08, "range": "0.20 eV, 104% of their mean size (0.12 eV without RPBE)", "signs": "agree"}, "rates": {"about": "By transition-state theory, at kT/h over the highest in free energy of the top and the two sides, with no tunnelling, diffusion or count of equivalent paths. Where two fragments meet, a constant is per site, and is to be multiplied by both coverages. The adsorbate's atoms vibrate harmonically on a rigid slab, with imaginary modes and those under 50 cm⁻¹ raised to that, which understates the entropy of what is loosely bound.", "°C": [200, 300, 400], "forward": {"rev-vdW-DF2_zero_point_change_to_the_top_eV": -0.15, "rev-vdW-DF2_prefactor_over_the_top_at_300_°C_per_s": "2.8e+12", "log10_rate_constant_per_s": {"rev-vdW-DF2": [8.7, 9.4, 9.9], "r²SCAN+rVV10": [8.6, 9.3, 9.8], "optB88-vdW": [7.6, 8.5, 9.2], "RPBE": [7.2, 8.1, 8.8], "range": [1.5, 1.3, 1.1], "range_without_RPBE": [1.1, 0.9, 0.7]}}, "backward": {"rev-vdW-DF2_zero_point_change_to_the_top_eV": 0.0, "rev-vdW-DF2_prefactor_over_the_top_at_300_°C_per_s": "1.4e+13", "log10_rate_constant_per_s": {"rev-vdW-DF2": [5.1, 6.6, 7.6], "r²SCAN+rVV10": [4.8, 6.3, 7.3], "optB88-vdW": [5.1, 6.5, 7.5], "RPBE": [5.4, 6.8, 7.8], "range": [0.6, 0.5, 0.5], "range_without_RPBE": [0.3, 0.3, 0.3]}}}, "in_rev-vdW-DF2": {"apart": {"CH3NH*": "N to 2 Ru", "CH2NH*": "C to 1 Ru; N to 2 Ru", "H*": "H to 3 Ru"}, "along_the_path": {"before": {"eV_against_the_top_on_the_structures_mesh": -0.51, "parting_C1–H2_Å": 1.11, "bonded": "N to 2 Ru"}, "top": {"eV_against_the_top_on_the_structures_mesh": 0.0, "parting_C1–H2_Å": 1.53, "bonded": "C to 1 Ru; H to 1 Ru; N to 2 Ru"}, "after": {"eV_against_the_top_on_the_structures_mesh": -0.7, "parting_C1–H2_Å": 2.6, "bonded": "C to 1 Ru; H to 3 Ru; N to 2 Ru"}}, "at_the_top": {"bonds_to_the_slab_Å": {"C1–Ru(s)": [2.25], "H2–Ru(s)": [1.66], "N5–Ru(s)": [2.1, 2.11]}, "own_bonds_Å": {"C1–H3": 1.1, "C1–H4": 1.1, "C1–N5": 1.45, "N5–H6": 1.03}, "bader_charge_e": -0.4, "bader_charges_e": {"C1": 0.19, "H2": -0.02, "H3": 0.04, "H4": 0.03, "N5": -1.01, "H6": 0.37}, "work_function_eV": {"clean": 5.3, "with_it": 4.64}, "d_band_centre_of_the_bonded_atoms_when_clean_eV": -1.46, "largest_move_of_a_slab_atom_Å": 0.08, "wavenumbers_cm-1": "887i 182 221 229 331 446 545 649 779 988 1107 1143 1236 1410 1871 2907 2971 3312", "structure_Å": "C1 0.00 0.00 2.17; H2 -0.66 1.23 1.54; H3 0.97 0.32 2.59; H4 -0.80 0.14 2.92; N5 0.00 -1.37 1.68; H6 -0.04 -2.08 2.42; Ru(s) 0.00 0.81 0.07; Ru(s) 1.32 -1.59 0.05; Ru(s) -1.33 -1.59 0.06"}}, "run_times": ["a search for a fragment's poses with the learned potential PET-MAD (70 atoms): 134 s on 16 vCPUs (AMD EPYC).", "a search for a step's saddles with the learned potential PET-MAD (70 atoms): 317 s on 16 vCPUs (AMD EPYC).", "rev-vdW-DF2 search for a saddle and its ends in our DFT code, with the learned potential PET-MAD choosing the steps (70 atoms): 367 s on 16 vCPUs (AMD EPYC).", "rev-vdW-DF2 relaxation of a slab in our DFT code (64 atoms): 29 s on 16 vCPUs (AMD EPYC).", "rev-vdW-DF2 single point on a slab in our DFT code, with a search for lower electronic states, 3 runs (64 to 70 atoms): 16 to 310 s each on 16 vCPUs (AMD EPYC).", "r²SCAN+rVV10 single point on a slab in our DFT code, with a search for lower electronic states, 2 runs (64 to 70 atoms): 104 to 130 s each on 16 vCPUs (AMD EPYC).", "optB88-vdW single point on a slab in our DFT code, with a search for lower electronic states, 2 runs (64 to 70 atoms): 32 to 38 s each on 16 vCPUs (AMD EPYC).", "RPBE single point on a slab in our DFT code, with a search for lower electronic states, 2 runs (64 to 70 atoms): 24 to 37 s each on 16 vCPUs (AMD EPYC).", "rev-vdW-DF2 force constants of an adsorbate by finite differences in our DFT code (70 atoms): 352 s on 16 vCPUs (AMD EPYC)."]}